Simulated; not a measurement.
{"formula": "K2Mg2AsP", "space_group": "P4mm", "property": "point defect", "of": {"defect": "As vacancy"}, "method": {"name": "DD-RSH-CAM supercell at one k-point, with the atoms held where r²SCAN+rVV10 left them after a search in PBEsol, and corrected for its size", "program": "VASP 6.6.1, with our DFT code for the band gap and the permittivities, and pydefect 0.10.1 for the correction", "known_error": "Seven anion vacancies' levels were 0.2 eV from measured ones on average."}, "notes": ["Charges from +3 to −3 were calculated, in a supercell of 48 atoms whose images lie 11.8 Å apart. There, at one mean-value k-point, away from Γ, VASP relaxed 17 defect structures with PBEsol, and then, with r²SCAN+rVV10, the best at each charge that the defect held. A relaxation stops, often at its first step in the second functional, once it is predicted to gain under 4 meV more in the first or 8 meV in the second, and that gain is counted. One that runs out of steps may have up to 50 meV left. The size correction (after Kumagai and Oba) uses a static permittivity of 8.2 to 11.2 by axis.", "The remaining notes are on the crystal's structure and ground state.", "The gap in r²SCAN+rVV10 is typically 20 to 30% too narrow, by our tests."], "caution": "Some of these results are doubtful; see the notes after them.", "values": {"host_band_gap_eV": 2.69, "stable_charges": [3, 2, 1, 0], "transition_levels": [{"charges": "+3/+2", "above_valence_band_eV": 0.1, "below_conduction_band_eV": 2.59}, {"charges": "+2/+1", "above_valence_band_eV": 0.75, "below_conduction_band_eV": 1.95}, {"charges": "+1/0", "above_valence_band_eV": 2.35, "below_conduction_band_eV": 0.34}]}, "structure": {"cell": {"a": 4.481, "c": 7.607}, "sites": [["K", "1a", 0, 0, 0], ["K", "1b", 0.5, 0.5, 0.2791], ["Mg", "2c", 0.5, 0, 0.645], ["As", "1a", 0, 0, 0.4495], ["P", "1b", 0.5, 0.5, 0.8278]], "relaxed_in": "r²SCAN+rVV10", "starting_structure": "a calculated one from the Open Quantum Materials Database"}, "ground_state": {"method": "r²SCAN+rVV10", "program": "our DFT code", "energy_above_hull_meV_per_atom": 2, "magnetic_order": "none"}, "notes_on_the_results": {"notes": ["VASP then ran DD-RSH-CAM on six of the defect's structures and on the perfect cell, with the atoms held. Those are the states that were stable in r²SCAN or might become so, and the hybrid hasn't tested any other charge. The valence-band top is the perfect cell's highest level, moved by r²SCAN's step from its k-point to the true top, and the gap of 2.7 eV is DD-RSH-CAM's by our DFT code. DD-RSH-CAM's share of exact exchange falls from 100% at short range to 18% at long range, which is the inverse of the crystal's electronic permittivity, and is half way between at 0.4 Å.", "As the Fermi level rises through the gap, the defect's charge goes from +3 to +2, then +1, then 0. (+3/+2) lies 0.10 eV above the valence-band top and 2.59 eV below the conduction-band bottom. (+2/+1) lies 0.75 eV above the valence-band top and 1.95 eV below the conduction-band bottom. (+1/0) lies 2.35 eV above the valence-band top and 0.34 eV below the conduction-band bottom. No negative state was found to be stable in the gap (though the crossing (0/−1) lies only 0.08 eV inside the conduction band).", "Counting from the valence-band top, the study from r²SCAN+rVV10's energies, in HSE06's gap of 2.3 eV, has (+2/+1) at 0.49 eV; (+1/0) at 2.04 eV. That puts (+2/+1) 1.78 eV and (+1/0) 0.23 eV below HSE06's conduction-band bottom.", "At a charge of +3, its 4 nearest Mg (at first 2.69 Å away) move about 0.3 Å outwards. At a charge of +2, with one unpaired electron and 35% of the atoms' spin on four P, its 4 nearest Mg (at first 2.69 Å away) move about 0.15 Å outwards. At a charge of +1, its 4 nearest Mg (at first 2.69 Å away) move about 0.05 Å outwards. At a charge of 0, with one unpaired electron and 63% of the atoms' spin on three K, four Mg and one P, its 4 nearest Mg (at first 2.69 Å away) move about 0.05 Å inwards.", "That near the valence-band top, and at so high a charge, (+3/+2) may not lie in the gap at all, given the error of the correction for the cell's size."]}, "run_times": {"this_property": ["Our DFT code, r²SCAN DFPT permittivity and Born charges with their ground state (6 atoms, 100 k-points, further k-points of its own for the field's response): 42 s on 4 vCPUs (Intel Xeon).", "Our DFT code, RPA@r²SCAN dielectric matrix at one q-point with its ground state (6 atoms, 4 k-points, 637 empty bands, 150 eV screening cutoff): 10 s on 16 vCPUs (Intel Xeon).", "Our DFT code, DD-RSH-CAM single point (6 atoms, 75 k-points): 11 s on 16 vCPUs (AMD EPYC).", "Our DFT code, DD-RSH-CAM's screened stand-in single point with band energies (6 atoms, 75 k-points, bands at 1 k-point): 28 s on 16 vCPUs (Intel Xeon).", "Our DFT code, r²SCAN single point, 2 runs (6 atoms): 7 s (75 k-points) and 12 s (294 k-points) on 4 vCPUs (Intel Xeon).", "Our DFT code, r²SCAN single point with band energies, 3 runs (6 atoms): from 5 s (128 k-points, bands at 4 k-points) to 18 s (75 k-points, bands at 64 k-points) on 4 vCPUs, summing to 29 s.", "Our DFT code, HSE06 single point with band energies (6 atoms, 75 k-points, bands at 2 k-points): 14 s on 16 vCPUs (AMD EPYC).", "Our DFT code, r²SCAN DFPT Γ-point phonons, permittivity and Born charges with their ground state (6 atoms, 100 k-points, further k-points of its own for the field's response): 39 s on 4 vCPUs (AMD EPYC).", "pydefect, finite-size charge corrections, 27 runs: 1 to 3 s each on 4 vCPUs, summing to 61 s.", "Its runs, timed or not, include those on the perfect crystal, and the semilocal search for the defect's structures."]}}